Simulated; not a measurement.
{"formula": "UCr2Si2", "space_group": "I4/mmm", "property": "Bader charges", "method": {"name": "r²SCAN, with Bader's analysis of the density", "program": "our DFT code", "known_error": "In our tests on over 100 crystals, our DFT code's and VASP's mean charges of an element differed by 0.01 e in the median, and by about 0.3 e at most, in perchlorates, where our DFT code's match a calculation with all the electrons."}, "notes": ["A Bader charge is not an oxidation state: in a salt it's usually smaller, and in an alloy it also counts how the atoms share the space.", "Our own script averages the atoms' charges, and gives any maximum of the density on a bond between two like atoms of a non-metal or metalloid to those atoms.", "Electrons between the atoms, as in an electride, count as an atom's unless the density has a maximum there.", "The values leave out spin–orbit coupling.", "The remaining notes are on the crystal's structure and ground state.", "A partly filled 5f shell has several states in r²SCAN, and a calculation can end in one that is up to 0.1 eV per atom above the lowest, with another gap and another ranking of the magnetic orders. In our tests, r²SCAN's volumes for metals with moments on uranium ran from 4% too small to 7% too large.", "DFT can miss strong correlation in the 5f bands of uranium, so the real states at the Fermi level may be quite different.", "r²SCAN can give a metal moments that are too large, or that the real one lacks, and can choose the wrong order.", "r²SCAN's large moments on Cr made several metals' volumes over 5% too large in our tests."], "caution": "The crystal's structure or ground state is in some doubt; see the notes after the results.", "values": {"mean_charges_e": {"U": 1.45, "Cr": 0.43, "Si": -1.15}, "mean_basin_volumes_Å3": {"U": 21.1, "Cr": 12.9, "Si": 19.0}}, "structure": {"cell": {"a": 4.041, "c": 10.412}, "sites": [["U", "2a", 0, 0, 0], ["Cr", "4d", 0, 0.5, 0.25], ["Si", "4e", 0, 0, 0.3865]], "relaxed_in": "r²SCAN", "starting_structure": "a measured one from the Crystallography Open Database"}, "ground_state": {"method": "r²SCAN", "program": "our DFT code", "energy_above_hull_meV_per_atom": 0, "magnetic_order": "ferrimagnetic", "kind_of_order_is_decided_in_this_method": false}, "notes_on_the_results": {"notes": ["The remaining notes are on the crystal's structure and ground state.", "Its volume ends 6% larger than in the measured structure from which it began, which is beyond the usual error.", "The ground state's moments on uranium are the spins alone, without the orbital moments that spin–orbit coupling brings. The real moments on uranium, and their order, may be quite different, and in many such metals they vanish.", "The magnetic order is undecided, since most of the net moment is that of U spins, alone or in chains or layers, on which the other spins' couplings largely cancel, and no order was obtained that differs only in that these alternate."]}, "run_times": {"this_property": ["Our DFT code, r²SCAN single point with Bader charges (5 atoms, 1,125 k-points, spin-polarised): 62 s on 4 vCPUs (AMD EPYC)."]}}